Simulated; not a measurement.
{"series": "dissociative adsorption, as the strain changes (reaction: Si₂H₆(g) → SiH₃* + SiH₃*; crystal: Si₀.₂₅Ge₀.₇₅; face: (001)-2×1; cover of the other sites: H; at the two atoms of one dimer (bare Si and bare Si))", "what_changes": "the strain", "about": "These values are gathered from the members' own records, and the series may have further members that aren't given here. A pair of members is compared in the methods that have both. The methods disagree on it if two put it in opposite orders, each by more than any stated margin, and it's otherwise too close to tell if one is within that margin. Signs are counted likewise. A percentage is null where the mean size is within the margin. Agreement between methods doesn't show that they're right.", "quantities": [{"quantity": "the barrier from the lowest earlier minimum on the surface to the saddle, in eV", "methods_and_checks": ["Plane-wave PAW DFT on slabs in the DFT code, with no zero-point terms. A learned potential proposed the structures, r²SCAN+rVV10 converged them, and any other method is a single point on those. This sort of step missed our check against measurements. Against 3 measured activation energies of hydrides' and HCl's sticking on Si(001) and Ge(001), with zero-point terms added and the lowest of our mechanisms for each, r²SCAN+rVV10 was off by 0.33 eV on average (98% of their mean size), and too low in each. On the same structures the error was 0.26 eV (77%) in HSE06-D3(BJ), 0.21 eV (62%) in rev-vdW-DF2, 0.19 eV (57%) in RPBE. An apparent activation energy of sticking is only a rough measure of the saddle's energy from the gas. RPBE has no dispersion term, so can put a state that dispersion binds, as it does a large adsorbed molecule, far too high. The methods' agreement is therefore also counted without it. A value “on a cluster” is a hybrid's on the slab, corrected to the named method on a cluster that is cut from it, and so isn't independent of that hybrid's."], "members": [{"member": "that of growth on Si", "r²SCAN+rVV10": 0.43, "HSE06-D3(BJ)": 0.37, "rev-vdW-DF2": 0.44, "RPBE": 0.55, "ωB97M-V on a cluster": 0.44}, {"member": "none", "r²SCAN+rVV10": 0.53, "HSE06-D3(BJ)": 0.58, "rev-vdW-DF2": 0.56, "RPBE": 0.56, "ωB97M-V on a cluster": 0.74}], "agreement": {"margin": 0.03, "all methods but RPBE and ωB97M-V on a cluster": {"on_each_member's_sign": {"agree": 2, "disagree": 0}, "on_each_pair's_order": {"agree": 1, "disagree": 0}}, "all methods": {"on_each_member's_sign": {"agree": 2, "disagree": 0}, "on_each_pair's_order": {"agree": 0, "disagree": 0, "too_close_to_tell": 1}}, "HSE06-D3(BJ) against r²SCAN+rVV10": {"on_each_member's_sign": {"agree": 2, "disagree": 0}, "on_each_pair's_order": {"agree": 1, "disagree": 0}, "mean_difference": -0.005, "mean_absolute_difference_as_percent_of_the_mean_size": 11.5, "mean_absolute_difference_in_changes_between_members_as_percent_of_their_mean_size": 110.0}, "rev-vdW-DF2 against r²SCAN+rVV10": {"on_each_member's_sign": {"agree": 2, "disagree": 0}, "on_each_pair's_order": {"agree": 1, "disagree": 0}, "mean_difference": 0.02, "mean_absolute_difference_as_percent_of_the_mean_size": 4.2, "mean_absolute_difference_in_changes_between_members_as_percent_of_their_mean_size": 20.0}, "RPBE against r²SCAN+rVV10": {"on_each_member's_sign": {"agree": 2, "disagree": 0}, "on_each_pair's_order": {"agree": 0, "disagree": 0, "too_close_to_tell": 1}, "mean_difference": 0.075, "mean_absolute_difference_as_percent_of_the_mean_size": 15.6, "mean_absolute_difference_in_changes_between_members_as_percent_of_their_mean_size": 90.0}, "ωB97M-V on a cluster against r²SCAN+rVV10": {"on_each_member's_sign": {"agree": 2, "disagree": 0}, "on_each_pair's_order": {"agree": 1, "disagree": 0}, "mean_difference": 0.11, "mean_absolute_difference_as_percent_of_the_mean_size": 22.9, "mean_absolute_difference_in_changes_between_members_as_percent_of_their_mean_size": 200.0}}}, {"quantity": "the largest rise on the whole way from the reactants to the products, any desorption included, in eV", "methods_and_checks": ["Plane-wave PAW DFT on slabs in the DFT code, with no zero-point terms. A learned potential proposed the structures, r²SCAN+rVV10 converged them, and any other method is a single point on those. This sort of step missed our check against measurements. Against 3 measured activation energies of hydrides' and HCl's sticking on Si(001) and Ge(001), with zero-point terms added and the lowest of our mechanisms for each, r²SCAN+rVV10 was off by 0.33 eV on average (98% of their mean size), and too low in each. On the same structures the error was 0.26 eV (77%) in HSE06-D3(BJ), 0.21 eV (62%) in rev-vdW-DF2, 0.19 eV (57%) in RPBE. An apparent activation energy of sticking is only a rough measure of the saddle's energy from the gas. RPBE has no dispersion term, so can put a state that dispersion binds, as it does a large adsorbed molecule, far too high. The methods' agreement is therefore also counted without it. A value “on a cluster” is a hybrid's on the slab, corrected to the named method on a cluster that is cut from it, and so isn't independent of that hybrid's."], "members": [{"member": "that of growth on Si", "r²SCAN+rVV10": 0.43, "HSE06-D3(BJ)": 0.37, "rev-vdW-DF2": 0.44, "RPBE": 0.84, "ωB97M-V on a cluster": 0.44}, {"member": "none", "r²SCAN+rVV10": 0.53, "HSE06-D3(BJ)": 0.58, "rev-vdW-DF2": 0.56, "RPBE": 0.71, "ωB97M-V on a cluster": 0.74}], "agreement": {"margin": 0.03, "all methods but RPBE and ωB97M-V on a cluster": {"on_each_member's_sign": {"agree": 2, "disagree": 0}, "on_each_pair's_order": {"agree": 1, "disagree": 0}}, "all methods": {"on_each_member's_sign": {"agree": 2, "disagree": 0}, "on_each_pair's_order": {"agree": 0, "disagree": 1}}, "HSE06-D3(BJ) against r²SCAN+rVV10": {"on_each_member's_sign": {"agree": 2, "disagree": 0}, "on_each_pair's_order": {"agree": 1, "disagree": 0}, "mean_difference": -0.005, "mean_absolute_difference_as_percent_of_the_mean_size": 11.5, "mean_absolute_difference_in_changes_between_members_as_percent_of_their_mean_size": 110.0}, "rev-vdW-DF2 against r²SCAN+rVV10": {"on_each_member's_sign": {"agree": 2, "disagree": 0}, "on_each_pair's_order": {"agree": 1, "disagree": 0}, "mean_difference": 0.02, "mean_absolute_difference_as_percent_of_the_mean_size": 4.2, "mean_absolute_difference_in_changes_between_members_as_percent_of_their_mean_size": 20.0}, "RPBE against r²SCAN+rVV10": {"on_each_member's_sign": {"agree": 2, "disagree": 0}, "on_each_pair's_order": {"agree": 0, "disagree": 1}, "mean_difference": 0.295, "mean_absolute_difference_as_percent_of_the_mean_size": 61.5, "mean_absolute_difference_in_changes_between_members_as_percent_of_their_mean_size": 230.0}, "ωB97M-V on a cluster against r²SCAN+rVV10": {"on_each_member's_sign": {"agree": 2, "disagree": 0}, "on_each_pair's_order": {"agree": 1, "disagree": 0}, "mean_difference": 0.11, "mean_absolute_difference_as_percent_of_the_mean_size": 22.9, "mean_absolute_difference_in_changes_between_members_as_percent_of_their_mean_size": 200.0}}}, {"quantity": "the saddle's energy from the gas, in eV", "methods_and_checks": ["Plane-wave PAW DFT on slabs in the DFT code, with no zero-point terms. A learned potential proposed the structures, r²SCAN+rVV10 converged them, and any other method is a single point on those. This sort of step missed our check against measurements. Against 3 measured activation energies of hydrides' and HCl's sticking on Si(001) and Ge(001), with zero-point terms added and the lowest of our mechanisms for each, r²SCAN+rVV10 was off by 0.33 eV on average (98% of their mean size), and too low in each. On the same structures the error was 0.26 eV (77%) in HSE06-D3(BJ), 0.21 eV (62%) in rev-vdW-DF2, 0.19 eV (57%) in RPBE. An apparent activation energy of sticking is only a rough measure of the saddle's energy from the gas. RPBE has no dispersion term, so can put a state that dispersion binds, as it does a large adsorbed molecule, far too high. The methods' agreement is therefore also counted without it. A value “on a cluster” is a hybrid's on the slab, corrected to the named method on a cluster that is cut from it, and so isn't independent of that hybrid's."], "members": [{"member": "that of growth on Si", "r²SCAN+rVV10": -0.04, "HSE06-D3(BJ)": -0.3, "rev-vdW-DF2": 0.0, "RPBE": 0.84, "ωB97M-V on a cluster": -0.17}, {"member": "none", "r²SCAN+rVV10": 0.09, "HSE06-D3(BJ)": -0.05, "rev-vdW-DF2": 0.16, "RPBE": 0.71, "ωB97M-V on a cluster": 0.17}], "agreement": {"margin": 0.03, "all methods but RPBE and ωB97M-V on a cluster": {"on_each_member's_sign": {"agree": 0, "disagree": 1, "too_close_to_tell": 1}, "on_each_pair's_order": {"agree": 1, "disagree": 0}}, "all methods": {"on_each_member's_sign": {"agree": 0, "disagree": 2}, "on_each_pair's_order": {"agree": 0, "disagree": 1}}, "HSE06-D3(BJ) against r²SCAN+rVV10": {"on_each_member's_sign": {"agree": 1, "disagree": 1}, "on_each_pair's_order": {"agree": 1, "disagree": 0}, "mean_difference": -0.2, "mean_absolute_difference_as_percent_of_the_mean_size": 307.7, "mean_absolute_difference_in_changes_between_members_as_percent_of_their_mean_size": 92.3}, "rev-vdW-DF2 against r²SCAN+rVV10": {"on_each_member's_sign": {"agree": 1, "disagree": 0, "too_close_to_tell": 1}, "on_each_pair's_order": {"agree": 1, "disagree": 0}, "mean_difference": 0.055, "mean_absolute_difference_as_percent_of_the_mean_size": 84.6, "mean_absolute_difference_in_changes_between_members_as_percent_of_their_mean_size": 23.1}, "RPBE against r²SCAN+rVV10": {"on_each_member's_sign": {"agree": 1, "disagree": 1}, "on_each_pair's_order": {"agree": 0, "disagree": 1}, "mean_difference": 0.75, "mean_absolute_difference_as_percent_of_the_mean_size": 1153.8, "mean_absolute_difference_in_changes_between_members_as_percent_of_their_mean_size": 200.0}, "ωB97M-V on a cluster against r²SCAN+rVV10": {"on_each_member's_sign": {"agree": 2, "disagree": 0}, "on_each_pair's_order": {"agree": 1, "disagree": 0}, "mean_difference": -0.025, "mean_absolute_difference_as_percent_of_the_mean_size": 161.5, "mean_absolute_difference_in_changes_between_members_as_percent_of_their_mean_size": 161.5}}}, {"quantity": "the adsorption energy, in eV", "methods_and_checks": ["Plane-wave PAW DFT on slabs in the DFT code, with no zero-point terms. A learned potential proposed the structures, r²SCAN+rVV10 converged them, and any other method is a single point on those. This sort of step missed our check against measurements. Against 3 measured activation energies of hydrides' and HCl's sticking on Si(001) and Ge(001), with zero-point terms added and the lowest of our mechanisms for each, r²SCAN+rVV10 was off by 0.33 eV on average (98% of their mean size), and too low in each. On the same structures the error was 0.26 eV (77%) in HSE06-D3(BJ), 0.21 eV (62%) in rev-vdW-DF2, 0.19 eV (57%) in RPBE. An apparent activation energy of sticking is only a rough measure of the saddle's energy from the gas. RPBE has no dispersion term, so can put a state that dispersion binds, as it does a large adsorbed molecule, far too high. The methods' agreement is therefore also counted without it. A value “on a cluster” is a hybrid's on the slab, corrected to the named method on a cluster that is cut from it, and so isn't independent of that hybrid's."], "members": [{"member": "that of growth on Si", "r²SCAN+rVV10": -0.47, "HSE06-D3(BJ)": -0.68, "rev-vdW-DF2": -0.45, "RPBE": 0.29, "ωB97M-V on a cluster": -0.61}, {"member": "none", "r²SCAN+rVV10": -0.44, "HSE06-D3(BJ)": -0.63, "rev-vdW-DF2": -0.4, "RPBE": 0.15, "ωB97M-V on a cluster": -0.56}], "agreement": {"margin": 0.03, "all methods but RPBE and ωB97M-V on a cluster": {"on_each_member's_sign": {"agree": 2, "disagree": 0}, "on_each_pair's_order": {"agree": 0, "disagree": 0, "too_close_to_tell": 1}}, "all methods": {"on_each_member's_sign": {"agree": 0, "disagree": 2}, "on_each_pair's_order": {"agree": 0, "disagree": 1}}, "HSE06-D3(BJ) against r²SCAN+rVV10": {"on_each_member's_sign": {"agree": 2, "disagree": 0}, "on_each_pair's_order": {"agree": 0, "disagree": 0, "too_close_to_tell": 1}, "mean_difference": -0.2, "mean_absolute_difference_as_percent_of_the_mean_size": 44.0, "mean_absolute_difference_in_changes_between_members_as_percent_of_their_mean_size": null}, "rev-vdW-DF2 against r²SCAN+rVV10": {"on_each_member's_sign": {"agree": 2, "disagree": 0}, "on_each_pair's_order": {"agree": 0, "disagree": 0, "too_close_to_tell": 1}, "mean_difference": 0.03, "mean_absolute_difference_as_percent_of_the_mean_size": 6.6, "mean_absolute_difference_in_changes_between_members_as_percent_of_their_mean_size": null}, "RPBE against r²SCAN+rVV10": {"on_each_member's_sign": {"agree": 0, "disagree": 2}, "on_each_pair's_order": {"agree": 0, "disagree": 0, "too_close_to_tell": 1}, "mean_difference": 0.675, "mean_absolute_difference_as_percent_of_the_mean_size": 148.4, "mean_absolute_difference_in_changes_between_members_as_percent_of_their_mean_size": null}, "ωB97M-V on a cluster against r²SCAN+rVV10": {"on_each_member's_sign": {"agree": 2, "disagree": 0}, "on_each_pair's_order": {"agree": 0, "disagree": 0, "too_close_to_tell": 1}, "mean_difference": -0.13, "mean_absolute_difference_as_percent_of_the_mean_size": 28.6, "mean_absolute_difference_in_changes_between_members_as_percent_of_their_mean_size": null}}}, {"quantity": "the reaction energy, in eV", "methods_and_checks": ["Plane-wave PAW DFT on slabs in the DFT code, with no zero-point terms. A learned potential proposed the structures, r²SCAN+rVV10 converged them, and any other method is a single point on those. This sort of step missed our check against measurements. Against 3 measured activation energies of hydrides' and HCl's sticking on Si(001) and Ge(001), with zero-point terms added and the lowest of our mechanisms for each, r²SCAN+rVV10 was off by 0.33 eV on average (98% of their mean size), and too low in each. On the same structures the error was 0.26 eV (77%) in HSE06-D3(BJ), 0.21 eV (62%) in rev-vdW-DF2, 0.19 eV (57%) in RPBE. An apparent activation energy of sticking is only a rough measure of the saddle's energy from the gas. RPBE has no dispersion term, so can put a state that dispersion binds, as it does a large adsorbed molecule, far too high. The methods' agreement is therefore also counted without it. A value “on a cluster” is a hybrid's on the slab, corrected to the named method on a cluster that is cut from it, and so isn't independent of that hybrid's."], "members": [{"member": "that of growth on Si", "r²SCAN+rVV10": -2.63, "HSE06-D3(BJ)": -2.83, "rev-vdW-DF2": -2.35, "RPBE": -1.76, "ωB97M-V on a cluster": -2.74}, {"member": "none", "r²SCAN+rVV10": -2.63, "HSE06-D3(BJ)": -2.82, "rev-vdW-DF2": -2.39, "RPBE": -1.84, "ωB97M-V on a cluster": -2.75}], "agreement": {"margin": 0.03, "all methods but RPBE and ωB97M-V on a cluster": {"on_each_member's_sign": {"agree": 2, "disagree": 0}, "on_each_pair's_order": {"agree": 0, "disagree": 0, "too_close_to_tell": 1}}, "all methods": {"on_each_member's_sign": {"agree": 2, "disagree": 0}, "on_each_pair's_order": {"agree": 0, "disagree": 0, "too_close_to_tell": 1}}, "HSE06-D3(BJ) against r²SCAN+rVV10": {"on_each_member's_sign": {"agree": 2, "disagree": 0}, "on_each_pair's_order": {"agree": 0, "disagree": 0, "too_close_to_tell": 1}, "mean_difference": -0.195, "mean_absolute_difference_as_percent_of_the_mean_size": 7.4, "mean_absolute_difference_in_changes_between_members_as_percent_of_their_mean_size": null}, "rev-vdW-DF2 against r²SCAN+rVV10": {"on_each_member's_sign": {"agree": 2, "disagree": 0}, "on_each_pair's_order": {"agree": 0, "disagree": 0, "too_close_to_tell": 1}, "mean_difference": 0.26, "mean_absolute_difference_as_percent_of_the_mean_size": 9.9, "mean_absolute_difference_in_changes_between_members_as_percent_of_their_mean_size": null}, "RPBE against r²SCAN+rVV10": {"on_each_member's_sign": {"agree": 2, "disagree": 0}, "on_each_pair's_order": {"agree": 0, "disagree": 0, "too_close_to_tell": 1}, "mean_difference": 0.83, "mean_absolute_difference_as_percent_of_the_mean_size": 31.6, "mean_absolute_difference_in_changes_between_members_as_percent_of_their_mean_size": null}, "ωB97M-V on a cluster against r²SCAN+rVV10": {"on_each_member's_sign": {"agree": 2, "disagree": 0}, "on_each_pair's_order": {"agree": 0, "disagree": 0, "too_close_to_tell": 1}, "mean_difference": -0.115, "mean_absolute_difference_as_percent_of_the_mean_size": 4.4, "mean_absolute_difference_in_changes_between_members_as_percent_of_their_mean_size": null}}}]}